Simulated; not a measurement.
{"formula": "RbYbZrF7", "space_group": "Cmcm", "property": "Bader charges", "method": {"name": "r²SCAN, with Bader's analysis of the density", "program": "our DFT code", "known_error": "In our tests on over 100 crystals, our DFT code's and VASP's mean charges of an element differed by 0.01 e in the median, and by about 0.3 e at most, in perchlorates, where our DFT code's match a calculation with all the electrons."}, "notes": ["A Bader charge is not an oxidation state: in a salt it's usually smaller, and in an alloy it also counts how the atoms share the space.", "Our own script averages the atoms' charges, and gives any maximum of the density on a bond between two like atoms of a non-metal or metalloid to those atoms.", "The values leave out spin–orbit coupling.", "The remaining notes are on the crystal's structure and ground state.", "r²SCAN binds trivalent Yb too weakly, by about 0.6 eV for each Yb atom beyond its usual error, and divalent YbCl₂ by 0.4, in our tests against measurement.", "r²SCAN puts ytterbium's filled 4f states too high, so the real gap may be much wider than r²SCAN's.", "With spin–orbit coupling a gap in r²SCAN is usually too narrow, so it needn't be nearer the real one than the gap without."], "structure": {"cell": {"a": 6.958, "b": 11.166, "c": 8.582}, "sites": [["Rb", "4a", 0, 0, 0], ["Yb", "4c", 0, 0.3114, 0.25], ["Zr", "4c", 0, 0.6981, 0.25], ["F", "4c", 0, 0.514, 0.25], ["F", "8f", 0, 0.2903, 0.5128], ["F", "8g", 0.1751, 0.8534, 0.25], ["F", "8g", 0.2082, 0.1454, 0.25]], "relaxed_in": "r²SCAN", "starting_structure": "a guess, made by putting other elements into another crystal's structure, and relaxing or resizing it with learned potentials"}, "values": {"mean_charges_e": {"Rb": 0.93, "Yb": 1.81, "Zr": 2.81, "F": -0.79}, "mean_basin_volumes_Å3": {"Rb": 27.1, "Yb": 14.2, "Zr": 9.8, "F": 15.9}}, "ground_state": {"method": "r²SCAN", "program": "our DFT code", "energy_above_hull_meV_per_atom": 1, "magnetic_order": "none"}, "notes_on_the_results": {"notes": ["The basins leave out 2% of the cell, where the density is under 0.001 electrons per bohr³.", "The remaining notes are on the crystal's structure and ground state.", "The ground state's energy and bands, with and without spin–orbit coupling, are from runs with 0.005 eV of smearing, since a wider one can hold a slight gap open. Its structure was relaxed with 0.05 eV, which the run for this record's own values had too."]}, "run_times": {"this_property": ["Our DFT code, r²SCAN single point with Bader charges (20 atoms, 144 k-points): 50 s on 4 vCPUs (Intel Xeon)."]}}